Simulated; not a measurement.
{"formula": "LaPdCuGa2", "space_group": "P4/nmm", "property": "Bader charges", "method": {"name": "r²SCAN, with Bader's analysis of the density", "program": "our DFT code", "known_error": "In our tests on over 100 crystals, our DFT code's and VASP's mean charges of an element differed by 0.01 e in the median, and by about 0.3 e at most, in perchlorates, where our DFT code's match a calculation with all the electrons."}, "notes": ["Sites are numbered by element in the order of the structure's list, and are given only where an element's atoms differ by 0.05 e or more.", "A Bader charge is not an oxidation state: in a salt it's usually smaller, and in an alloy it also counts how the atoms share the space.", "Our own script averages the atoms' charges, and gives any maximum of the density on a bond between two like atoms of a non-metal or metalloid to those atoms.", "Electrons between the atoms, as in an electride, count as an atom's unless the density has a maximum there."], "values": {"mean_charges_e": {"La": 1.58, "Pd": -1.09, "Cu": -0.45, "Ga": -0.02}, "charges_of_unlike_sites_e": {"Ga1": 0.16, "Ga2": -0.21}, "mean_basin_volumes_Å3": {"La": 22.0, "Pd": 22.4, "Cu": 16.7, "Ga": 17.1}}, "structure": {"origin_choice": 2, "cell": {"a": 4.36, "c": 10.032}, "sites": [["La", "2c", 0.25, 0.25, 0.2442], ["Pd", "2c", 0.25, 0.25, 0.6314], ["Cu", "2a", 0.75, 0.25, 0], ["Ga", "2b", 0.75, 0.25, 0.5], ["Ga", "2c", 0.25, 0.25, 0.8819]], "relaxed_in": "r²SCAN", "starting_structure": "a calculated one, made by putting other elements into a structure from the Materials Project or the Crystallography Open Database and relaxing it with the learned potential PET-OMat"}, "ground_state": {"method": "r²SCAN", "program": "our DFT code", "energy_above_hull_meV_per_atom": 17, "magnetic_order": "none"}, "run_times": {"this_property": ["Our DFT code, r²SCAN single point with Bader charges (10 atoms, 486 k-points): 38 s on 4 vCPUs (AMD EPYC)."]}}